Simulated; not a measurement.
{"formula": "Sc3Rh7P4", "space_group": "C2/m", "property": "orbital make-up of the electronic states", "method": {"name": "r²SCAN, with Löwdin's projections of the states", "program": "our DFT code", "known_error": "In our tests on 61 crystals, our DFT code and VASP agreed within 0.05 eV on a centre and 1 point on a share nine times in ten, but another choice of orbitals often changes a share by 10 to 60% of itself, and typically moves a centre by 0.1 eV, or by 0.3 for an early metal's d and 0.7 for a metal's p."}, "notes": ["Our DFT code projects the states on free atoms' orbitals, made orthogonal by Löwdin's method, and our own script averages over energy, so counts and shares are approximate.", "A shell's centre is the mean energy of the middle 80% of its filled states, over all its element's atoms, and its marks are the means around their 10% and 90% points. Its count includes its share of the bonds, so a formally empty shell has one too.", "Energies are from the Fermi level, and states are counted down to −12 eV, or −17 for Sc 3d and P 3p. A shell may have gaps between its marks, so its centre is a mean and needn't be a level. Weight in a distant band can pull a mark far out, and the centre too.", "Densities of states are of both spins, and are converged to about 5%, except beside narrow peaks and in dips. Those at the Fermi level are averaged over about 0.1 eV, so beside a steep edge they take in its tail.", "The rest of the states lies in shells that aren't named, such as most elements' outer s, or in no orbital, as between the atoms. Most metals' empty p shells aren't projected on, so their neighbours' counts and shares take in part of that weight.", "The d shell of Sc is wide enough to take in part of the neighbours' states, so its weight in the filled states and at the Fermi level can be too high."], "values": {"filled_shells": {"Sc 3d": {"electrons_per_atom": 1.8, "centre_eV": -2.73, "lower_mark_eV": -7.1, "upper_mark_eV": -0.5}, "Rh 4d": {"electrons_per_atom": 8.2, "centre_eV": -3.22, "lower_mark_eV": -5.9, "upper_mark_eV": -1.3}, "P 3p": {"electrons_per_atom": 3.6, "centre_eV": -5.29, "lower_mark_eV": -6.9, "upper_mark_eV": -1.5}}, "states_at_the_fermi_level_per_eV_per_atom": 0.54, "mean_states_per_eV_per_atom_in_ranges_from_the_fermi_level": {"−1.5 to 0 eV": 0.55, "−0.3 to 0 eV": 0.5, "0 to 0.3 eV": 0.55, "0 to 1.5 eV": 0.51}, "shares_at_the_fermi_level_percent": {"Rh 4d": 55, "Sc 3d": 19, "P 3p": 17, "the rest": 8}, "states_at_the_fermi_level_per_eV_per_atom_of_its_element": {"Sc 3d": 0.48, "Rh 4d": 0.59, "P 3p": 0.32}}, "structure": {"cell": {"a": 14.49, "b": 3.843, "c": 8.852, "beta": 123.73}, "sites": [["Sc", "2a", 0, 0, 0], ["Sc", "4i", 0.3318, 0, 0.3358], ["Rh", "2c", 0, 0, 0.5], ["Rh", "4i", 0.1683, 0, 0.4212], ["Rh", "4i", 0.3002, 0, 0.9511], ["Rh", "4i", 0.4931, 0, 0.7289], ["P", "4i", 0.1092, 0, 0.8281], ["P", "4i", 0.3312, 0, 0.7271]], "relaxed_in": "r²SCAN", "starting_structure": "a calculated one from the Alexandria database"}, "ground_state": {"method": "r²SCAN", "program": "our DFT code", "energy_above_hull_meV_per_atom": 0, "magnetic_order": "none"}, "notes_on_the_results": {"notes": ["Within 1.5 eV of the Fermi level the density of states, per eV and atom and averaged over about 0.1 eV, is highest (0.94) at the lower end of that range. Within 1.5 eV of the Fermi level it is lowest (0.34) at −0.75 eV."]}, "run_times": {"this_property": ["Our DFT code, r²SCAN single point with density of states (14 atoms, 10×10×10 k-mesh, 19×19×19 k-mesh for the density of states): 3.2 min on 16 vCPUs (AMD EPYC)."]}}